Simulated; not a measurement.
{"formula": "TiAu2", "space_group": "I4/mmm", "property": "relaxed structure and ground state", "method": {"name": "BLYP", "program": "dft", "in_general": "The crystal is relaxed with density functional theory in a plane-wave PAW code, using BLYP, a GGA functional, with spin. DFT starts from a learned potential's guess (PET-MAD or PET-OMat) where that lies near the starting structure, and from the starting structure too where the guess goes far. A few collinear magnetic orders are tried wherever a moment survives, and the relaxation keeps the starting symmetry unless such an order lowers it. All this is at 0 K, for perfectly ordered crystals, without zero-point energy, spin–orbit coupling, a Hubbard U or long-range dispersion forces."}, "values": {"volume_Å3_per_atom": 18.26, "density_g_per_cm3": 13.39, "formation_energy_eV_per_atom": -0.447, "band_gap_eV": 0.0, "magnetic_order": "antiferromagnetic", "net_spin_moment_μB_per_formula_unit": 0.0, "largest_atomic_spin_moment_μB": 0.55}, "structure": {"cell": {"a": 3.539, "c": 8.745}, "sites": [["Ti", "2a", 0, 0, 0], ["Au", "4e", 0, 0, 0.3366]], "relaxed_in": "BLYP", "starting_structure": "a calculated one from the Materials Project", "before_relaxation": {"space_group": "I4/mmm", "cell": {"a": 3.437, "c": 8.579}, "sites": [["Ti", "2a", 0, 0, 0], ["Au", "4e", 0, 0, 0.3356]]}}, "notes_on_the_results": {"notes": ["Relaxed TiAu₂: space group I4/mmm, 3 atoms in the primitive cell, 18.26 Å³ per atom, 13.39 g/cm³", "Neighbours: Ti has 10 Au (8 at 2.88 and 2 at 2.94 Å). Au has 5 Au (1 at 2.86 and 4 at 2.93 Å) and 5 Ti (4 at 2.88 and 1 at 2.94 Å). The shortest Ti–Ti distance is 3.54 Å.", "Formation energy: −0.447 eV per atom, from hcp Ti (space group P6_3/mmc) and fcc Au (space group Fm-3m).", "Magnetism: antiferromagnetic, with no net moment. Spins are parallel out to 5.01 Å, and opposed in all of the Ti–Ti pairs at 5.04 Å and in none at 7.08 Å. The spins form alternating (001) layers, 4.4 Å apart. The moments within atomic spheres, whose radii are about 0.4 of each atom's shortest bond and so grow with it, are Ti ±0.55 μB.", "This is the lowest state found from five collinear starts. On the structure relaxed from parallel spins, rougher runs with fewer k-points give the states these energies in meV per Ti, by the share of Ti–Ti pairs that are opposed: this order (none at 3.54 Å, none at 5.01 Å and all at 5.04 Å), −11.4; parallel (0.4 μB on Ti), 0; half at 3.54 Å, all at 5.01 Å and half at 5.04 Å (0.4 μB on Ti), +8.0; no moments, +18.8. With the full k-points, and relaxed only where that promised a gain, this state lies 10.4 meV per Ti below parallel spins. This order promised next to none, so its structure is the one to which the parallel start relaxed.", "Band gap (BLYP): none, so it is a metal. The density of states at the Fermi level, averaged over about 0.1 eV, is 0.56 per eV per atom."]}, "run_times": {"this_calculation": ["BLYP single point, 6 runs: from 3 s (3 atoms, 200 k-points, spin-polarised) to 12 s (6 atoms, 2,000 k-points, spin-polarised) on 4 vCPUs (AMD EPYC), summing to 34 s.", "BLYP relaxation (3 atoms, 864 k-points, spin-polarised, 6 steps): 8 s on 4 vCPUs (AMD EPYC).", "BLYP relaxation (3 atoms, 4,000 k-points, spin-polarised, 4 steps): 15 s on 16 vCPUs (Intel Xeon).", "BLYP single point (6 atoms, 288 k-points, spin-polarised, light settings): 7 s on 4 vCPUs (AMD EPYC).", "BLYP single point with band energies (6 atoms, 2,000 k-points, bands at 205 k-points, spin-polarised): 23 s on 16 vCPUs (Intel Xeon).", "Together these used 13 vCPU-minutes."]}}